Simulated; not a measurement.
{"material": "amorphous Hf₂Si₂O₅N₂", "defect": "Al in place of Hf", "method": "These results are calculated by density functional theory, in the hybrid HSE06 unless a key names another functional. The film is modelled by 6 periodic cells, with no surface, which were chosen from 12 for a low energy, a wide gap and few dangling bonds. First the learned potential PET-MAD-S 1.6 quenched them from the melt at about 70 K/ps, with springs to keep hot anions from pairing. r²SCAN then aged each by keeping whichever of over 100 local disturbances lowered it, and r²SCAN+rVV10 relaxed it to zero stress. Plain r²SCAN then relaxed its atoms once more. Each site is a random Hf atom of a cell. The film only relaxes about the defect, and isn't melted or annealed with it, so an impurity that was there during growth may be bonded otherwise. Our plane-wave PAW DFT code relaxed each charge at fixed volume and spin, first in r²SCAN (500 eV) from distorted starts and from the neighbouring charges' structures, and then in HSE06 (450 eV) from the best of those, at Γ. Spin–orbit coupling and zero-point motion are left out. Charged cells have Kumagai and Oba's correction, and vertical levels that of Gake et al., both in our own code, with the film's dielectric constants from perturbation theory in r²SCAN, at Γ in one to three of its cells.", "known_error": "In our tests, mostly on vacancies, H and main-group guests in oxides and nitrides, a site's thermodynamic level in HSE06 moved by 0.05 eV in VASP at the same structures (root mean square), by 0.2 in a cell four times as large, and by 0.2 with 60% more starts, which moved a mean of six sites by 0.1. Most hardly moved, and a few by 1 eV or more. Those starts moved HSE06's vertical levels by 0.4 eV, and formation energies in both HSE06 and r²SCAN by 0.2, apart from two sites in Si₃N₄. Where we compared them, HSE06's gaps of such cells lay from about 1.5 eV under measured ones (SiO₂ and AlN) to about 1 over (Nb₂O₅), so whether a level near an edge is in a real film's gap isn't settled.", "check_against_measurements": "We found no measured level of an identified defect in an amorphous nitride. In HSE06, eleven vertical levels in amorphous oxides were 0.9 eV from measured absorption, photoemission and detrapping energies (root mean square), which misses our bar of 0.6, though an absorption also has the attraction that these leave out. The error in a change was 1.2 eV, against 2.1 for predicting none. HSE06's thermodynamic levels in two silicate glasses failed against redox potentials in melts: under 80% of pairs were in order, and changes were worse than predicting none. A melt compensates each charge and these cells don't, and the errors follow the defect's charge, by about 1 eV for each unit.", "definitions": "A level is the Fermi level at which two relaxed charges are equal in energy, whatever barrier lies between them. A vertical level keeps the atoms of its first charge, and has no attraction between electron and hole. Each method's edges are its own highest filled and lowest empty levels of the same cell with nothing added. They can be tail states, and they and the film's own traps can lie on the miscoordinated atoms that a fast quench leaves. U is the level at which a charge gains an electron less that at which it loses one. It is given only at sites where every carrier is on or beside the defect, and the spin on the Al changes in both steps with no bond between anions made or broken, so its mean needn't be the difference of the mean levels. A carrier counts as spread if under about half of it lies in a sphere of 15 atoms' volume. So small a cell can't hold a shallow, hydrogen-like state. A state with no unpaired electron is spin-restricted. Each method has its own state of each charge, which is the lowest that it found, except that one with a spread carrier has to be 0.7 eV lower to count, and one with a carrier trapped elsewhere 0.5 eV. Charges that weren't tried can be lower, as the film itself can trap further carriers. A bond is any contact within 0.45 Å of the covalent radii's sum that no third atom bridges at over 80°. Formation energies have the Fermi level at the method's own valence edge, and exchange atoms with fcc Al and hcp Hf. They leave out what the glass itself gained, where undoing the defect shows a gain. If the Al held all the change, its formal valence would be the charge plus 4. An atom's spin or share is that in its Voronoi cell.", "charges_tried": ["0", "−1"], "site": "5 of 6", "place_angstrom": [10.38, 9.17, 7.0], "bonds_of_the_Hf_that_was_there_in_r2scan": "O at 1.98, O at 2.02, O at 2.18, O at 2.22, O at 2.25, O at 2.27, O at 2.34 Å", "the_host_cells_atoms_by_number_of_bonds_in_r2scan": {"Hf": {"4": 2, "5": 2, "6": 10, "7": 6}, "N": {"3": 11, "4": 8, "5": 1}, "O": {"2": 23, "3": 24, "4": 3}, "Si": {"4": 20}}, "structure_before_relaxing_made_from_the_r2scan_host": {"lattice_angstrom": [[10.618, -0.481, -0.106], [-0.513, 11.614, -0.284], [-0.089, -0.256, 11.61]], "positions_angstrom": {"Hf1": [6.09, 10.87, 4.7], "Hf2": [5.88, 0.7, 11.68], "Hf3": [9.76, 3.67, 6.21], "Hf4": [1.76, 4.45, 9.17], "Hf5": [2.47, 8.96, 8.69], "Hf6": [9.91, 1.91, 2.24], "Hf7": [1.46, 0.13, 4.27], "Hf8": [2.86, 9.08, 4.97], "Hf9": [1.27, 7.53, 0.09], "Hf10": [4.61, 1.4, 3.72], "Hf11": [6.99, 8.47, 8.68], "Hf12": [1.08, 6.0, 3.4], "Hf13": [9.9, 6.25, 8.95], "Hf14": [1.81, 0.58, 9.73], "Hf15": [5.32, -0.4, 8.41], "Hf16": [8.43, -0.03, 9.3], "Hf17": [5.89, 6.72, 4.88], "Hf18": [1.42, 6.44, 6.51], "Hf19": [10.07, 9.62, 10.82], "N20": [6.14, 7.63, 6.65], "N21": [10.36, 0.13, 10.39], "N22": [6.43, 0.44, 9.86], "N23": [4.68, 5.22, 5.79], "N24": [2.71, 1.22, 2.49], "N25": [1.7, 9.86, 3.48], "N26": [3.56, 3.17, 3.98], "N27": [1.33, 4.07, 2.5], "N28": [8.08, 9.82, 10.1], "N29": [0.23, 5.09, 7.69], "N30": [3.77, 3.9, 9.77], "N31": [4.62, 10.05, 6.0], "N32": [8.84, 2.13, 9.4], "N33": [4.44, 7.88, 3.98], "N34": [3.41, 7.6, 6.94], "N35": [6.13, 10.68, 0.53], "N36": [3.26, 1.52, 11.28], "N37": [-0.24, 3.24, 0.46], "N38": [10.15, 5.33, 4.83], "N39": [0.63, 1.97, 3.83], "O40": [10.26, 7.29, 3.1], "O41": [2.8, 5.41, 7.72], "O42": [8.35, 2.83, 2.98], "O43": [2.47, 7.1, 2.05], "O44": [5.02, 6.34, 1.87], "O45": [7.47, 2.22, 0.49], "O46": [5.77, 5.27, 11.04], "O47": [8.82, 7.84, 8.15], "O48": [6.4, 3.51, 9.19], "O49": [4.63, 1.17, 7.47], "O50": [4.69, 9.06, 8.51], "O51": [9.15, 0.14, 1.98], "O52": [9.87, 9.94, 2.9], "O53": [4.3, 8.8, 1.39], "O54": [5.83, 2.0, 2.27], "O55": [2.04, 4.97, 5.07], "O56": [7.78, 6.66, 4.2], "O57": [4.47, 3.91, 0.88], "O58": [8.12, 3.71, 7.21], "O59": [2.02, 1.0, 7.81], "O60": [5.23, 5.86, 8.55], "O61": [1.74, 7.43, 4.76], "O62": [2.45, 8.1, 10.43], "O63": [8.56, 4.93, 9.47], "O64": [5.99, 1.1, 5.02], "O65": [6.79, 4.5, 1.77], "O66": [2.13, 4.4, -0.09], "O67": [7.2, 9.95, 3.24], "O68": [10.13, 1.73, 6.39], "O69": [0.36, 5.96, 1.21], "O70": [8.37, 9.26, 0.91], "O71": [1.72, 9.71, 6.63], "O72": [3.01, 10.9, 9.09], "O73": [3.08, 0.7, 5.34], "O74": [7.27, -1.31, 8.09], "O75": [9.26, 10.97, 7.5], "O76": [0.87, 5.91, 10.16], "O77": [10.39, 10.8, 5.43], "O78": [0.55, 10.12, 9.12], "O79": [3.05, 3.07, 6.58], "O80": [-0.44, 8.03, 10.62], "O81": [4.67, 10.92, 3.02], "O82": [0.99, 2.65, 9.65], "O83": [9.69, 7.99, 5.55], "O84": [0.76, 7.8, 7.92], "O85": [1.76, -0.21, 0.22], "O86": [0.51, 9.14, 1.12], "O87": [6.41, 8.04, 10.59], "O88": [8.33, -0.1, 5.69], "O89": [3.76, 11.34, 0.65], "Si90": [7.13, 2.93, 1.91], "Si91": [9.35, 6.81, 4.5], "Si92": [3.2, 1.47, 6.83], "Si93": [5.55, 5.13, 0.95], "Si94": [10.17, 1.83, 10.39], "Si95": [4.04, 7.54, 2.38], "Si96": [8.38, 10.25, 2.23], "Si97": [0.35, 9.21, 2.73], "Si98": [4.81, 8.63, 6.88], "Si99": [9.75, 0.18, 6.35], "Si100": [8.0, 3.52, 8.86], "Si101": [7.07, 9.29, 11.37], "Si102": [0.84, 4.42, 0.93], "Si103": [4.27, 6.06, 7.24], "Si104": [4.78, 10.32, 1.49], "Si105": [3.4, 3.22, 11.27], "Si106": [2.08, 2.71, 3.21], "Si107": [3.43, 4.12, 5.36], "Si108": [5.3, 4.61, 9.61], "Si109": [2.92, 0.67, 0.92], "Al110": [10.38, 9.17, 7.0]}}, "gap_in_hse06_ev": 4.62, "gap_in_r2scan_ev": 3.65, "levels": [{"charges": "0/−1", "above_valence_edge_in_hse06_ev": 0.79, "below_conduction_edge_in_hse06_ev": 3.83, "above_valence_edge_in_r2scan_ev": 0.27, "notes_on_hse06": ["Here a carrier lies mainly on the film's atoms beyond the defect's first neighbours at charge 0, in a trap that the film has anyway or that the defect made."]}], "states_in_hse06": [{"charge": "0", "unpaired_electrons": 1, "carriers": "some trapped elsewhere in the film", "lowest_of_the_charges_tried_at_fermi_levels": "below 0.79 eV", "formation_energy_in_r2scan_ev": 4.2, "bonds_of_the_added_Al": "O at 1.75, O at 1.76, O at 1.85, O at 1.91 Å", "atoms_with_most_spin": [{"atom": "N32", "spin": 0.81, "from_the_added_atom_angstrom": 5.3, "bonds": "Si at 1.79, Si at 1.79, Hf at 2.34 Å"}], "unpaired_electrons_tried_in_either_method": [1], "starts": {"HSE06": 3, "r²SCAN": 8}, "largest_force_ev_per_angstrom": 0.015, "relaxed_positions_of_atoms_that_moved_over_0.15_angstrom": {"Hf5": [2.31, 8.96, 8.66], "Hf11": [6.8, 8.18, 8.8], "Hf16": [8.47, -0.36, 9.2], "N20": [5.88, 7.44, 6.71], "N22": [6.55, 0.33, 9.82], "N28": [8.08, 9.6, 10.1], "N32": [8.76, 1.96, 9.34], "O45": [7.39, 2.3, 0.38], "O47": [8.36, 7.17, 8.33], "O56": [7.77, 6.8, 4.32], "O63": [8.8, 4.64, 9.67], "O67": [7.27, 10.1, 3.32], "O74": [7.26, -1.59, 8.09], "O75": [9.41, 10.75, 7.37], "O77": [10.33, 10.89, 5.24], "O83": [9.71, 8.14, 5.64], "O87": [6.26, 8.01, 10.76], "O88": [8.23, -0.01, 5.9], "Si91": [9.35, 6.94, 4.61], "Al110": [10.48, 9.49, 6.43]}}, {"charge": "−1", "unpaired_electrons": 0, "lowest_of_the_charges_tried_at_fermi_levels": "above 0.79 eV", "formation_energy_in_r2scan_ev": 4.47, "correction_included_in_hse06_ev": 0.37, "bonds_of_the_added_Al": "O at 1.76, O at 1.76, O at 1.85, O at 1.91 Å", "unpaired_electrons_tried_in_either_method": [0], "starts": {"HSE06": 1, "r²SCAN": 6}, "largest_force_ev_per_angstrom": 0.03, "relaxed_positions_of_atoms_that_moved_over_0.15_angstrom": {"Hf5": [2.31, 8.95, 8.67], "Hf11": [6.85, 8.28, 8.79], "Hf16": [8.48, -0.22, 9.22], "N20": [5.9, 7.46, 6.7], "N32": [8.82, 1.94, 9.34], "O47": [8.38, 7.23, 8.34], "O56": [7.78, 6.8, 4.34], "O63": [8.79, 4.64, 9.68], "O74": [7.27, -1.49, 8.08], "O75": [9.4, 10.8, 7.37], "O77": [10.37, 10.9, 5.25], "O83": [9.71, 8.16, 5.66], "O84": [0.74, 7.68, 8.02], "O87": [6.28, 8.05, 10.73], "O88": [8.27, -0.02, 5.83], "Si91": [9.36, 6.96, 4.64], "Al110": [10.49, 9.51, 6.47]}}]}